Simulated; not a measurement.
{"formula": "HgCdTeSe", "space_group": "R3m", "property": "lattice thermal conductivity", "of": {"temperature_K": 600}, "method": {"name": "the phonons' Boltzmann equation with three-phonon, four-phonon and isotope scattering but none by electrons, and wave-like tunnelling between branches, on forces from r²SCAN+rVV10", "program": "The DFT code, phono3py 4.13 and FourPhonon 1.3, with our own scripts for the force constants", "known_error": "In our tests near 300 K, some in PBEsol, crystals that were too anharmonic for this method or had imaginary modes came out at 0.3 to 4 times the measured value."}, "notes": ["Hg and Cd are ordered here on sites with like surroundings, over which a real sample may mix them at random. The conductivity is the ordered model's. Scattering by disorder is left out, so the disordered alloy's may be several times lower, above all where it mixes unlike masses.", "The supercells' electrons are smeared by 0.2 eV, which weakens any anomaly that comes from the Fermi surface.", "Wavevectors q are in the reciprocal axes of the conventional cell.", "The values leave out spin–orbit coupling."], "caution": "Some of these results are doubtful; see the notes after them.", "structure": {"cell": {"a": 4.474, "c": 21.856}, "sites": [["Hg", "3a", 0, 0, 0], ["Cd", "3a", 0, 0, 0.4892], ["Te", "3a", 0, 0, 0.6189], ["Se", "3a", 0, 0, 0.122]], "relaxed_in": "r²SCAN+rVV10", "starting_structure": "a calculated one from the Alexandria database"}, "values": {"conductivity_W_per_m_K": null}, "ground_state": {"method": "r²SCAN+rVV10", "program": "dft", "energy_above_hull_meV_per_atom": 41, "magnetic_order": "none"}, "notes_on_the_results": {"notes": ["The conductivity isn't settled, since in displacements as large as thermal motion's at 600 K the cubic forces are 36.4% of the harmonic ones, and we trust force constants of the lattice at rest only up to 30%. The fitted force constants give no imaginary phonon.", "Its phonons' widths are on average 21.5% of their frequencies, counting none as over 100%, where we trust this perturbation theory only up to 8%. Without four-phonon scattering, whose calculated rates are unsure once they are so high, the mean width would be 8.0%. The solution itself came to 0.40 W/(m K), as a mean over directions. That and the figures below may be far off, and count as no values. In our tests, crystals that were too anharmonic mostly came out at 0.4 to 0.9 times their measured conductivities, but CuI at 4 times. The force constants were fitted to the forces in 150 randomly displaced supercells, without the long-range forces of Born charges, which need a gap.", "By direction, the solution came to 0.44 W/(m K) in the plane of a and b, and 0.33 along c.", "In r²SCAN+rVV10 the crystal has no gap, or one of under 0.1 eV. Heat that electrons carry, which is most of a good metal's, is left out, and so is their scattering of phonons. In our test, InAs, InSb and black phosphorus, whose calculated gaps are under 0.1 eV, came within 13% of their measured conductivities. Cu, TiC and θ-TaN came within 15% of the lattice's part in published calculations that have that scattering, but W was 4 times as high. Al was about 2 to 3.5 times as high as published even without it. TiN, HfN, TaC and NbC, which were checked for their high values, were 4 to 9 times as high as published lattice parts.", "The heat capacity is 1.30 MJ/(m³ K). In displacements as large as classical thermal motion's, the cubic forces are 36% of the harmonic ones. The strongest bonds set that figure, which says little of a loosely held atom. Over all the modes, most of which carry little heat, the phonons' widths are on average 21.5% of their frequencies, and would be 8.0% without four-phonon scattering. Four-phonon collisions make 57% of the scattering of those that carry the heat.", "Half of the heat is carried by phonons below 40 cm⁻¹, and nine tenths below 86, in a spectrum that reaches 177. Half is carried by free paths of over 2.7 nm, in modes that hold 2.4% of the heat capacity. Half is carried by phonons that are faster than 1.3 km/s, and half by those that live longer than 1.6 ps. These medians follow whichever modes still carry the heat, so more scattering can raise them.", "By frequency, in steps of 10 cm⁻¹ from zero, the shares of the heat are 13, 18, 7, 13, 12, 8, 7, 7, 7 and 3%, with 4% above 100. By branch, counted from the lowest at each wavevector, the first 6 carry 18, 11, 13, 14, 34 and 7%, and the other 6 together 2%.", "These are the 8 modes with the largest shares of the heat on this mesh of 3,249 wavevectors, each with its number of equivalent wavevectors, its frequency, speed and lifetime, and their joint share: branch 1 at q = (1/19, 0, 0), ×6, 6 cm⁻¹, 1.3 km/s, 82 ps, 5.5%; branch 2 at q = (0, 1/19, 1/3), ×6, 11 cm⁻¹, 1.5 km/s, 24 ps, 2.0%; branch 3 at q = (1/19, 0, 0), ×6, 14 cm⁻¹, 3.0 km/s, 5.9 ps, 1.9%; branch 3 at q = (0, 0, 1/3), ×2, 16 cm⁻¹, 3.2 km/s, 11 ps, 1.9%; branch 1 at q = (0, 0, 1/3), ×2, 6 cm⁻¹, 1.1 km/s, 73 ps, 1.5%; branch 2 at q = (0, 0, 1/3), ×2, 6 cm⁻¹, 1.1 km/s, 73 ps, 1.5%; branch 1 at q = (1/19, 0, 1/3), ×6, 10 cm⁻¹, 1.5 km/s, 17 ps, 1.4%; branch 1 at q = (0, 1/19, 1/3), ×6, 7 cm⁻¹, 0.93 km/s, 42 ps, 1.3%. The modes nearest Γ also stand for the longer waves that the mesh misses, so their shares, and those of the lowest frequencies, depend on the mesh. The four-phonon rates are sampled at random, so the lifetime and share of a mode that is scattered mostly that way can be far off.", "It would be 161% higher without four-phonon scattering, the same with one isotope of each element, and 1% lower by relaxation times, which treat every collision as resisting the flow. The rise without four-phonon scattering is more than those collisions' share suggests, partly since it rests on modes with little other scattering, which are sampled coarsely. Tunnelling between modes gives 32% of it, or 0.13 W/(m K), which is left out of the shares of the heat above. Our own correction for the longest sound waves, which phono3py's mesh samples poorly, gives 6% of the conductivity. In grains of 100 nm, whose walls scatter every phonon, it is 0.37 W/(m K), or 92% as much. Of the heat in those grains, tunnelling aside, half is carried below 42 cm⁻¹ and nine tenths below 88, and the lowest three branches carry 37%. With the bulk crystal's tunnelling, the conductivity within such a grain is 0.41 W/(m K) along a, 0.41 along b and 0.30 along c. Tunnelling isn't calculated again for the mean values without four-phonon scattering, with one isotope of each element and in grains, but is held at 0.13 W/(m K).", "By the fitted force constants, the lowest optical mode at Γ is 21 cm⁻¹, moving the atoms mostly perpendicular to c, with 40% of its kinetic energy on Cd, 28% on Hg and 23% on Se; and the lowest mode of the waves that double the cell, at q = (0, 1/2, 1), is 10 cm⁻¹, moving the atoms mostly perpendicular to c, with 73% of its kinetic energy on Hg and 27% on Te. Under 40 cm⁻¹ the fit can be off by tens of cm⁻¹, and can hide a weak instability.", "At 600 K its phonons are strongly damped. Heat then also shifts their frequencies, which is left out, and can change the value by a third or more.", "A separate calculation of its harmonic spectrum, by frozen waves, found no imaginary mode at its own wavevectors.", "The remaining notes are on the crystal's structure and ground state.", "The ground state's bands, in r²SCAN+rVV10, touch or overlap only slightly, and that functional can close a real gap."]}, "run_times": {"this_property": ["Drawing of randomly displaced supercells: 1 s on 4 vCPUs (AMD EPYC).", "r²SCAN+rVV10 single point, 154 runs: from 11 s (16 atoms, 3×3×3 k-mesh) to 74 s (32 atoms, 60 k-points) on 16 vCPUs, summing to 67 min.", "phono3py and FourPhonon, phonon Boltzmann transport with three-phonon scattering and randomly sampled four-phonon processes, after a fit of force constants to given forces (4 atoms, 3,249 three-phonon q-points): 2.0 min on 16 vCPUs (Intel Xeon).", "Together these used 18 vCPU-hours."]}}